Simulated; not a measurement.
{"formula": "Zr2TiPd9", "space_group": "P4/mmm", "property": "electric field gradients and quadrupole couplings", "method": {"name": "r²SCAN", "program": "our DFT code", "known_error": "In our tests on 74 crystals, none a known magnet or with a U, 83 quadrupole couplings lay typically 10% from the measured ones, but small ones can be far off, and in four salts with nearly degenerate d orbitals Fe's Mössbauer splittings were mostly 1.6 to 3 times too large."}, "notes": ["The gradients are for atoms at rest. Vzz is the tensor's principal value of largest size. A coupling is the size of eQVzz/h, for the isotope's tabulated quadrupole moment Q (Stone, IAEA, INDC(NDS)-0833, 2021). A site's number counts its element's sites in the structure's order.", "The gradients are those of the magnetic state, whose order, uneven filling of the orbitals or slight distortion can give a site a gradient or an asymmetry that the structure's symmetry forbids. Where it makes a site's atoms differ, the largest is given. An NQR line leaves out the hyperfine field of that order, which would split it."], "caution": "Some of these results are doubtful; see the notes after them.", "structure": {"cell": {"a": 3.967, "c": 11.882}, "sites": [["Zr", "2g", 0, 0, 0.3296], ["Ti", "1a", 0, 0, 0], ["Pd", "1c", 0.5, 0.5, 0], ["Pd", "2e", 0, 0.5, 0.5], ["Pd", "2h", 0.5, 0.5, 0.3311], ["Pd", "4i", 0, 0.5, 0.1616]], "relaxed_in": "r²SCAN", "starting_structure": "a calculated one from the Alexandria database"}, "values": {"sites": {"Zr": {"Vzz_1e21_V_per_m2": -0.02}, "Ti": {"Vzz_1e21_V_per_m2": 1.39, "asymmetry": 0.0, "Vzz_axis": "along c", "isotope": "49Ti", "quadrupole_coupling_size_MHz": 8.3, "highest_NQR_line_MHz": 1.78}, "Pd1": {"Vzz_1e21_V_per_m2": -6.82, "asymmetry": 0.0, "isotope": "105Pd", "quadrupole_coupling_size_MHz": 109, "highest_NQR_line_MHz": 32.7}, "Pd2": {"Vzz_1e21_V_per_m2": -9.24, "asymmetry": 0.08, "isotope": "105Pd", "quadrupole_coupling_size_MHz": 148, "highest_NQR_line_MHz": 44.2}, "Pd3": {"Vzz_1e21_V_per_m2": -9.83, "asymmetry": 0.0, "isotope": "105Pd", "quadrupole_coupling_size_MHz": 157, "highest_NQR_line_MHz": 47.1}, "Pd4": {"Vzz_1e21_V_per_m2": -8.96, "asymmetry": 0.04, "isotope": "105Pd", "quadrupole_coupling_size_MHz": 143, "highest_NQR_line_MHz": 42.9}}}, "ground_state": {"method": "r²SCAN", "program": "our DFT code", "energy_above_hull_meV_per_atom": 19, "magnetic_order": "ferromagnetic", "kind_of_order_is_decided_in_this_method": false}, "notes_on_the_results": {"notes": ["The gradient at Pd1, Pd2, Pd3 and Pd4 is what is left of large parts that cancel. In our repeats of gradients over 0.3 × 10²¹ V/m² that passed our other checks, our DFT code's and VASP's sizes differed by over a quarter at 3 of 36 sites of Pd and 12 of 55 of Pt.", "At Zr, Pd1, Pd2, Pd3 and Pd4, a coarser mesh of k-points may change the gradient by up to a quarter, or by 0.04 × 10²¹ V/m² where it is small.", "At Zr the asymmetry comes out as 0.00, and 91Zr's coupling and highest NQR line as 0.07 and 0.021 MHz. Only Vzz is given as a value, and it shows only that the gradient is near zero, since in a metal so small a one may be mostly the k-mesh's noise.", "The remaining notes are on the crystal's structure and ground state.", "The magnetic order is undecided, since the lowest states are too close to rank with confidence. DFT often gives a metal weak moments that the real one lacks, so this one's may not be real."]}, "run_times": {"this_property": ["Our DFT code, r²SCAN single point with electric field gradients, 2 runs (12 atoms, spin-polarised): 16 s (486 k-points) and 74 s (1,014 k-points) on 16 vCPUs."]}}